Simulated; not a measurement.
{"formula": "SrRuO3", "space_group": "C2/m", "property": "lattice thermal conductivity", "of": {"temperature_K": 600}, "method": {"name": "the phonons' Boltzmann equation with three-phonon, four-phonon and isotope scattering, and wave-like tunnelling between branches, on forces from r²SCAN", "program": "The DFT code, phono3py 4.13 and FourPhonon 1.3, with our own scripts for the force constants", "known_error": "In our test of r²SCAN near 300 K on 44 crystals that are bonded in three dimensions, it lay typically 13% above single crystals' measured values and 50% above polycrystals', and one in ten was off by a factor of 2."}, "notes": ["The crystal is taken as perfectly ordered, and any mixing of its elements on one kind of site, as in a solid solution, would usually lower the conductivity, and greatly if their masses differ widely.", "The conductivity is a mean over directions, for the perfect lattice as it is at 0 K, whether or not that survives to this temperature.", "The force constants were fitted to the forces in 142 randomly displaced supercells, with Born charges found by perturbation theory with r²SCAN.", "The strongest bonds set the cubic forces' share, which says little of a loosely held atom.", "The carriers' medians are weighted by the heat that each mode carries, and that of the free path needn't be the product of the other two. These medians follow whichever modes still carry the heat, so more scattering can raise them.", "The carriers' speed along a direction is only its part that way, and the figures that name no direction are of the mean.", "Branches are counted from the lowest at each wavevector.", "The phonons' mesh has 1,050 wavevectors, and a listed mode's share of the heat is that of all its equivalent wavevectors together. The modes nearest Γ also stand for the longer waves that the mesh misses, so their shares, and those of the lowest frequencies, depend on the mesh.", "Tunnelling between branches is in the conductivity, and is left out of the shares of the heat and of the medians.", "Wavevectors q are in the reciprocal axes of the conventional cell."], "caution": "The crystal's structure or ground state is in some doubt; see the notes after the results.", "values": {"conductivity_W_per_m_K": 5.2, "conductivity_by_axis_W_per_m_K": {"a": 3.2, "b": 8.5, "c": 3.7}, "principal_conductivities_W_per_m_K": [3.1, 3.9, 8.5], "isotopically_pure_conductivity_W_per_m_K": 5.2, "conductivity_in_100_nm_grains_W_per_m_K": 4.0, "conductivity_by_axis_within_one_100_nm_grain_W_per_m_K": {"a": 2.2, "b": 7.1, "c": 2.7}, "frequency_below_which_heat_is_carried_in_100_nm_grains_cm-1": {"50%": 109, "90%": 420}, "percent_of_heat_by_the_lowest_three_branches_in_100_nm_grains": 50, "lattice_thermal_diffusivity_mm2_per_s": 1.7, "isochoric_heat_capacity_MJ_per_m3_K": 3.01, "heat_carriers": {"median_free_path_nm": 14, "median_speed_km_per_s": 3.3, "median_lifetime_ps": 4.1, "percent_of_heat_capacity_that_carries_half_the_heat": 1.3}, "heat_carriers_along_the_best_direction": {"median_speed_km_per_s": 2.7, "median_lifetime_ps": 2.2, "percent_of_heat_capacity_that_carries_half_the_heat": 2.6}, "heat_carriers_along_the_worst_direction": {"median_speed_km_per_s": 2.4, "median_lifetime_ps": 9.0, "percent_of_heat_capacity_that_carries_half_the_heat": 0.29}, "frequency_below_which_heat_is_carried_cm-1": {"50%": 82, "90%": 259}, "percent_of_heat_by_frequency_cm-1": {"0 to 50": 27, "50 to 100": 30, "100 to 150": 16, "150 to 200": 11, "200 to 250": 5, "250 to 300": 2, "300 to 350": 0, "350 to 400": 0, "400 to 450": 1, "450 to 500": 3, "over 500": 4}, "percent_of_heat_by_branch": {"1": 14, "2": 24, "3": 24, "4": 6, "5": 5, "6": 5, "7 to 30": 23}, "modes_that_carry_the_most_heat": [{"branch": 3, "at": "q = (0, 1/15, 0)", "equivalent_wavevectors": 2, "frequency_cm-1": 49, "speed_km_per_s": 6.9, "lifetime_ps": 27, "percent_of_heat": 3.3}, {"branch": 2, "at": "q = (1/5, 0, 0)", "equivalent_wavevectors": 2, "frequency_cm-1": 20, "speed_km_per_s": 3.5, "lifetime_ps": 100, "percent_of_heat": 2.4}, {"branch": 3, "at": "q = (0, 0, 1/7)", "equivalent_wavevectors": 2, "frequency_cm-1": 44, "speed_km_per_s": 6.0, "lifetime_ps": 24, "percent_of_heat": 2.3}, {"branch": 3, "at": "q = (1/5, 0, 0)", "equivalent_wavevectors": 2, "frequency_cm-1": 32, "speed_km_per_s": 5.7, "lifetime_ps": 34, "percent_of_heat": 2.0}, {"branch": 3, "at": "q = (1/5, 1/15, 0)", "equivalent_wavevectors": 4, "frequency_cm-1": 55, "speed_km_per_s": 6.4, "lifetime_ps": 11, "percent_of_heat": 1.9}, {"branch": 2, "at": "q = (1/5, 1/15, 0)", "equivalent_wavevectors": 4, "frequency_cm-1": 33, "speed_km_per_s": 3.8, "lifetime_ps": 30, "percent_of_heat": 1.7}, {"branch": 3, "at": "q = (0, 1/15, 1/7)", "equivalent_wavevectors": 4, "frequency_cm-1": 60, "speed_km_per_s": 6.0, "lifetime_ps": 11, "percent_of_heat": 1.7}, {"branch": 2, "at": "q = (0, 1/15, 1/7)", "equivalent_wavevectors": 4, "frequency_cm-1": 41, "speed_km_per_s": 4.1, "lifetime_ps": 22, "percent_of_heat": 1.6}], "heat_capacity_weighted_anharmonic_linewidth_percent_of_frequency": 2.7, "cubic_forces_at_classical_thermal_displacements_percent_of_harmonic": 20, "four_phonon_percent_of_heat_carrying_phonons_scattering": 9, "tunnelling_percent_of_conductivity": 7}, "structure": {"cell": {"a": 12.265, "b": 3.174, "c": 6.7, "beta": 100.74}, "sites": [["Sr", "4i", 0.0993, 0, 0.3726], ["Ru", "4i", 0.2993, 0, 0.143], ["O", "4i", 0.1404, 0, 0.0014], ["O", "4i", 0.2496, 0, 0.6985], ["O", "4i", 0.433, 0, 0.334]], "relaxed_in": "r²SCAN", "starting_structure": "a calculated one from the Alexandria database"}, "ground_state": {"method": "r²SCAN", "program": "dft", "energy_above_hull_meV_per_atom": 131, "magnetic_order": "none"}, "notes_on_the_results": {"notes": ["The direction of the lowest principal value lies 22° from a.", "The conductivity would be 10% higher without four-phonon scattering, and 1% lower in the relaxation-time approximation.", "Our own correction for the longest sound waves, which phono3py's mesh samples poorly, gives 10% of the conductivity.", "The grains' walls are taken to scatter every phonon. The conductivity in grains includes 0.34 W/(m K) of tunnelling, which was calculated again with the walls' scattering added to the modes' widths. The values by axis within one grain include tunnelling.", "Tunnelling isn't calculated again for the mean values without four-phonon scattering and with one isotope of each element, but is held at 0.34 W/(m K).", "By the fitted force constants, the lowest optical mode at Γ is 101 cm⁻¹, moving the atoms mostly along b, with 99% of its kinetic energy on Sr; and the lowest mode of the waves that double the cell, at the zone-boundary point q = (1, 0, 0), is 65 cm⁻¹, moving the atoms mostly along b, with 58% of its kinetic energy on Ru, 21% on Sr and 21% on O. A mode can be low because its atoms are heavy, so these shares needn't show which atom is held most loosely.", "A separate calculation of its harmonic spectrum, by frozen waves, found no imaginary mode at its own wavevectors.", "The remaining notes are on the crystal's structure and ground state.", "The crystal lies 131 meV per atom above another structure of this formula, one from the Materials Project in space group Pnma.", "At its size, the gap in r²SCAN is typically 20 to 40% too narrow, by our tests, and can be under half the real one."]}, "run_times": {"this_property": ["Drawing of randomly displaced supercells: 2 s on 4 vCPUs (AMD EPYC).", "r²SCAN single point, 98 runs: from 6 s (50 atoms, 12 k-points) to 21 s (50 atoms, 3×3×3 k-mesh) on 16 vCPUs, summing to 19 min.", "r²SCAN single point, 48 runs: from 11 s (30 atoms, 18 k-points) to 28 s (40 atoms, 12 k-points) on 4 vCPUs (AMD EPYC), summing to 15 min.", "r²SCAN DFPT permittivity and Born charges with their ground state (10 atoms, 160 k-points, further k-points of its own for the field's response): 22 s on 16 vCPUs (AMD EPYC).", "phono3py and FourPhonon, phonon Boltzmann transport with three-phonon scattering and randomly sampled four-phonon processes, after a fit of force constants to given forces (10 atoms, 1,050 three-phonon q-points): 6.4 min on 16 vCPUs (AMD EPYC).", "Together these used 7.9 vCPU-hours."]}}